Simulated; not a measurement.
{"what": "the F 1s, Hf 4f, Ti 2p and O 1s XPS lines at a defect", "defect": "F in place of O", "place": "2.0 Å from the electrode's outer plane at interface 1", "stack": "amorphous HfO₂ between TiN(001) electrodes", "series": ["XPS lines: Impurities in place of O at interface 1, in a stack of amorphous HfO₂ between TiN(001) electrodes, by the element", "XPS lines: F in place of O at the interface, for amorphous HfO₂ between electrodes, by the electrode"], "model": "The clean cell has 289 atoms and an area of 116 Å², with sides of 10.8 and 10.8 Å. It repeats the electrode and the oxide with no vacuum, so it's a shorted capacitor with two interfaces, whose outer planes of metal are 18.8 Å apart. The electrode is 5 atomic planes of rock-salt TiN(001). It has r²SCAN's lattice. The oxide has its exact formula, with no further oxygen for the electrode. So thin a glass lies partly in layers along the electrodes. The learned potential PET-MAD melted the oxide and cooled it over 19 ps to its bulk's density, with springs that kept the electrode whole and the layers from mixing. r²SCAN took the lowest of 3 such stacks, tried 14 local disturbances on it (none of the last round lowered it by over 0.06 eV), and relaxed its atoms and period. It is one model, and a real interface has many structures. A barrier comes from a straight line through the oxide's inner potentials, extended towards the metal, though in a glass they can bend. ", "method": "XPS binding energies by ΔSCF in VASP 6.6.1, with plane waves to 420 eV and PAW potentials, in the meta-GGA r²SCAN, the meta-GGA LAK and the GGA PBEsol, each self-consistent. A binding energy is the total energy with one core electron taken from one atom, less the ground state's, with the atoms held. The valence electrons relax about the hole. The hole is spherical and has no spin, and the other core electrons are frozen, so there are no multiplets, spin–orbit splittings, satellites or widths. The structures were relaxed beforehand in our DFT code's r²SCAN. The runs have the one k-point (¼, ¼, 0), 0.2 eV of Gaussian smearing and no spin. The electron goes to the Fermi level, so the cell stays neutral. The hole's periodic images are removed by this study's own model of a Gaussian charge between grounded plates, with the oxide's calculated optical permittivity. The metal's electrons screen the hole, partly on its own atom, whose gain is counted in the bands within about 1 eV of the Fermi level. Holes are made only in the metal and within about 5.5 Å of it, since in so small a cell a further one and its images can pull the oxide's conduction band down to the Fermi level. The defect has the lowest form that a search found near its site, from starts that were built by rule or proposed by learned potentials. It's named as it was built, and its bonds show what it became. Only a few of the added and near atoms have a hole. Most near ones were picked for a bond to an added atom or for the largest change of their potential in our DFT code, so they aren't typical. The Fermi level sets its charge. Its own images are removed by that model too, with the static permittivity and a charge that is fitted to the far atoms' levels. The PAW files are F, Hf_sv_GW, N, O and Ti_sv. Where mixing didn't settle, a run went on by direct minimisation, and any error from FEXCP is that first try's.", "known_errors": "Against measurements, this study's HSE06 values (r²SCAN's at metals) were off on average by 0.32 eV (28.4%) in 55 shifts of atoms at interfaces or defects (with the right sign in 50 of the 51 of 0.3 eV or more), 0.33 eV (12.1%) in 16 shifts between layers (with the right sign in 16 of the 16 of 0.3 eV or more) and 0.42 eV (42% of a typical shift of 1 eV) in 38 lines counted from another element's or from a metal's Fermi level. Our marks are 25% with nine right signs in ten for each of the first two groups, and 0.5 eV for the third. By those, the first misses. Without GeO₂'s values, whose miss led us to change Ge's PAW file, the first group was 0.29 eV (26.6%) off, and the first misses. 49 more measured values have no calculated one. A measured peak's assignment to a bonding is itself often inferred, and some were measured on another shell, as Ga's and Ge's 3d. Of the shifts in the first two groups, O's 12 were 0.50 eV (32.1%) off. As a test of the frozen core, HSE06's shifts between gas molecules were set against all-electron ΔSCF in PySCF: F 1s was, on average over 9 shifts, 0.05 eV (3%) off, mostly too large; Hf 4f was, on average over 3 shifts, 0.29 eV (21%) too large; Ti 2p was, in one shift, 0.29 eV (7%) too large; O 1s was, on average over 15 shifts, 0.02 eV (1%) off. The oxide's binding energies include this model's interface dipole, and are probably too high: against 18 measurements, such stacks' barriers for electrons in our DFT code's HSE06 were 0.8 eV off on average (25%) with oxidised interfaces and 1.3 eV (42%) with stoichiometric ones, mostly too low. In r²SCAN, in two stacks on Ru, a 4 × 4 mesh of k-points lowered the metal's line by 0.12 to 0.13 eV, which can be most of a metal atom's shift, and six of the oxide's by up to 0.06 eV (6% of a shift of 1 eV). In four stacks, twice the area moved eight of the oxide's lines by −0.07 to +0.12 eV. It raised most those whose hole draws part of an electron into the oxide, as happens where the barrier is low. ", "notes": ["No value is given where the hole and its periodic images pull an empty level of the oxide down to the Fermi level, and so draw electrons from the metal, which sudden photoemission need not do. That is so in r²SCAN, LAK and PBEsol for Hf245 in the clean stack, Hf204 in the clean stack and Hf162 in the clean stack.", "A hole within 3.5 Å of the metal can take much of an electron from it. Its value is then that of this well-screened state, which lies up to about 1 eV under the poorly screened one, may hold only part of the line's intensity, and doesn't count in a mean line. That is so in r²SCAN and LAK for Hf281 in the clean stack, and in r²SCAN, LAK and PBEsol for Hf281 with the defect."], "conventions": "A shift is positive where the binding energy is higher, and counts from a layer's mean line in the clean stack: Hf 4f and O 1s from that of the amorphous HfO₂ and Ti 2p from that of the electrode. A mean line is that of the layer's regular inner atoms, with their mean initial state and the mean screening of up to three of them. In the oxide they are those 3 to 5.5 Å from the metal, which screens them more than it would a thick film, and so unevenly that this zero is uncertain by a few tenths of an eV. A shift's initial-state part is that of the core's Kohn–Sham level in the ground state, and its final-state part is the rest, which comes from how the hole is screened. Each binding energy is calculated as a difference from the same line in a gas, and put on an absolute scale by the measured F 1s at 694.23 eV in HF (as given in Huang, J. Chem. Theory Comput., 20, 7990, 2024), Ti 2p₃/₂ at 465.4 eV in TiCl₄ (as given in Kahk, Faraday Discuss., 236, 364, 2022) and O 1s at 539.9 eV in H₂O (as given in Huang, J. Chem. Theory Comput., 20, 7990, 2024). A shift uses no measured value. Bader charges are our DFT code's, in r²SCAN, without the hole. Atoms keep their numbers in the clean stack. A depth counts from the plane that divides two layers, which an interface's own atoms can lie on either side of. Added atoms follow the last. A change is an atom's binding energy with the defect, less its own in the clean stack. Places in Å count from the defect's centre, with z across the layers.", "mean_lines_of_the_clean_stack": [{"line": "Ti 2p", "layer": "electrode", "inner_atoms": 13, "of_which_a_hole_counts_in_the_mean": 1, "shift_eV": "the zero", "Ti 2p₃/₂ binding energy from the Fermi level, eV": {"r²SCAN": 455.18, "LAK": 455.05, "PBEsol": 455.61}, "standard_deviation_of_their_initial_state_shifts_in_PBEsol_eV": 0.03}, {"line": "Hf 4f", "layer": "amorphous HfO₂", "inner_atoms": 13, "of_which_a_hole_counts_in_the_mean": 0, "shift_eV": "the zero", "standard_deviation_of_their_initial_state_shifts_in_PBEsol_eV": 0.35}, {"line": "O 1s", "layer": "amorphous HfO₂", "inner_atoms": 30, "of_which_a_hole_counts_in_the_mean": 3, "shift_eV": "the zero", "O 1s binding energy from the Fermi level, eV": {"r²SCAN": 531.38, "LAK": 531.43, "PBEsol": 531.34}, "standard_deviation_of_their_initial_state_shifts_in_PBEsol_eV": 0.25, "part of the line that is screening by the other layers, in the continuum model, eV": -0.3}], "the_same_atoms_in_the_clean_stack": [{"atom": "Hf281", "place": "2.8 Å into the amorphous HfO₂ from the electrode's outer plane at interface 1", "bonds_angstrom": {"O150": 1.996, "O153": 2.031, "O289": 2.112, "O200": 2.12, "O216": 2.195, "O235": 2.516, "N112": 2.743}, "bader_charge": 2.71, "Hf 4f binding energy from the Fermi level, less that of gaseous HfF₄ from the vacuum, eV": {"r²SCAN": -7.92, "LAK": -7.73, "PBEsol": -8.02}, "its_gain_of_electrons_with_the_hole_in_r²SCAN": 0.38}, {"atom": "Ti117", "place": "in the electrode's outer plane at interface 1", "bonds_angstrom": {"O150": 2.057, "N83": 2.058, "N112": 2.059, "N113": 2.102, "N106": 2.144, "N107": 2.166}, "bader_charge": 1.91, "Ti 2p shift, eV": {"r²SCAN": 0.13, "LAK": 0.14, "PBEsol": 0.09}, "parts_of_PBEsol's_shift_eV": {"initial_state": 0.09, "final_state": 0.0}, "Ti 2p₃/₂ binding energy from the Fermi level, eV": {"r²SCAN": 455.31, "LAK": 455.19, "PBEsol": 455.7}}, {"atom": "O153", "place": "4.3 Å into the amorphous HfO₂ from the electrode's outer plane at interface 1", "bonds_angstrom": {"Hf221": 1.911, "Hf281": 2.031}, "bond_angles_degrees": [126], "bader_charge": -1.29, "O 1s shift, eV": {"r²SCAN": -0.64, "LAK": -0.61, "PBEsol": -0.64}, "parts_of_PBEsol's_shift_eV": {"initial_state": -0.72, "final_state": 0.08}, "O 1s binding energy from the Fermi level, eV": {"r²SCAN": 530.74, "LAK": 530.82, "PBEsol": 530.7}, "its_gain_of_electrons_with_the_hole_in_r²SCAN": 0.0}], "with_the_defect": [{"place": "2.0 Å into the amorphous HfO₂ from the electrode's outer plane at interface 1", "new_bonds_angstrom": {"Ti117–F290": 2.17, "Hf176–F290": 2.14, "Hf281–F290": 2.14}, "atoms_with_a_hole": [{"atom": "F290", "which": "added", "place": "2.0 Å into the amorphous HfO₂ from the electrode's outer plane at interface 1", "bonds_angstrom": {"Hf281": 2.136, "Hf176": 2.138, "Ti117": 2.165}, "bond_angles_degrees": [94, 111, 152], "bader_charge": -0.81, "F 1s binding energy from the Fermi level, eV": {"r²SCAN": 687.07, "LAK": 687.27, "PBEsol": 686.82}, "its_gain_of_electrons_with_the_hole_in_r²SCAN": 0.0}, {"atom": "Hf281", "which": "bonded to the added F", "place": "2.8 Å into the amorphous HfO₂ from the electrode's outer plane at interface 1", "bonds_angstrom": {"O153": 2.014, "O200": 2.064, "O289": 2.1, "F290": 2.136, "O216": 2.15, "O235": 2.329, "N112": 2.735, "O255": 2.783}, "bader_charge": 2.72, "Hf 4f binding energy from the Fermi level, less that of gaseous HfF₄ from the vacuum, eV": {"r²SCAN": -7.68, "LAK": -7.51, "PBEsol": -7.75}, "its_gain_of_electrons_with_the_hole_in_r²SCAN": 0.55, "change_eV": {"r²SCAN": 0.25, "LAK": 0.23, "PBEsol": 0.27}, "parts_of_PBEsol's_change_eV": {"initial_state": 0.42, "final_state": -0.15}}, {"atom": "Ti117", "which": "bonded to the added F", "place": "in the electrode's outer plane at interface 1", "bonds_angstrom": {"N83": 1.995, "N112": 2.063, "N113": 2.098, "N106": 2.133, "N107": 2.157, "F290": 2.165}, "bader_charge": 1.85, "Ti 2p shift, eV": {"r²SCAN": -0.07, "LAK": -0.07, "PBEsol": -0.08}, "parts_of_PBEsol's_shift_eV": {"initial_state": -0.07, "final_state": -0.01}, "Ti 2p₃/₂ binding energy from the Fermi level, eV": {"r²SCAN": 455.11, "LAK": 454.98, "PBEsol": 455.54}, "change_eV": {"r²SCAN": -0.2, "LAK": -0.21, "PBEsol": -0.16}, "parts_of_PBEsol's_change_eV": {"initial_state": -0.16, "final_state": 0.0}}, {"atom": "O153", "which": "2.6 Å from the defect's centre", "place": "4.2 Å into the amorphous HfO₂ from the electrode's outer plane at interface 1", "bonds_angstrom": {"Hf221": 1.917, "Hf281": 2.014}, "bond_angles_degrees": [130], "bader_charge": -1.29, "O 1s shift, eV": {"r²SCAN": -0.45, "LAK": -0.42, "PBEsol": -0.46}, "parts_of_PBEsol's_shift_eV": {"initial_state": -0.58, "final_state": 0.12}, "O 1s binding energy from the Fermi level, eV": {"r²SCAN": 530.93, "LAK": 531.01, "PBEsol": 530.88}, "its_gain_of_electrons_with_the_hole_in_r²SCAN": 0.0, "change_eV": {"r²SCAN": 0.19, "LAK": 0.2, "PBEsol": 0.18}, "parts_of_PBEsol's_change_eV": {"initial_state": 0.13, "final_state": 0.05}}], "near_atoms_angstrom": {"F290": [0.0, 0.0, 0.0], "Hf281": [0.11, -1.98, 0.8], "Hf176": [-0.58, 2.05, 0.12], "Ti117": [-0.04, -0.05, -2.16], "O153": [-0.96, -0.96, 2.17], "O216": [2.11, -1.75, 0.06], "N112": [0.33, -2.07, -1.93], "N107": [-0.43, 2.06, -1.99], "N106": [2.03, 0.43, -2.03], "O257": [1.57, 2.43, 0.14], "N113": [-2.11, -0.41, -2.08], "O193": [-2.5, 1.69, -0.04], "O237": [-0.58, 2.08, 2.19], "O158": [1.77, 0.27, 2.5], "O289": [-1.72, -2.76, 0.11], "Hf221": [-0.43, 0.43, 3.37], "Ti116": [2.42, -1.59, -1.96]}, "PBEsol's initial-state changes of the near atoms' lines, with no hole, eV": {"Hf281 4f": 0.42, "Hf176 4f": 0.37, "Ti117 2p": -0.16, "O153 1s": 0.13, "O216 1s": 0.12, "N112 1s": 0.04, "N107 1s": 0.1, "N106 1s": 0.03, "O257 1s": 0.1, "N113 1s": 0.04, "O193 1s": 0.14, "O237 1s": 0.11, "O158 1s": 0.07, "O289 1s": 0.07, "Hf221 4f": 0.12, "Ti116 2p": -0.04}}], "agreement_of_the_functionals_on_the_changes": {"margin": 0.1, "all methods": {"on_each_atom's_sign": {"agree": 3, "disagree": 0}, "on_each_pair's_order": {"agree": 2, "disagree": 0, "too_close_to_tell": 1}}, "LAK against r²SCAN": {"on_each_atom's_sign": {"agree": 3, "disagree": 0}, "on_each_pair's_order": {"agree": 2, "disagree": 0, "too_close_to_tell": 1}, "mean_difference": -0.00667, "mean_absolute_difference_as_percent_of_the_mean_size": 6.2, "mean_absolute_difference_in_changes_between_atoms_as_percent_of_their_mean_size": 6.7}, "PBEsol against r²SCAN": {"on_each_atom's_sign": {"agree": 3, "disagree": 0}, "on_each_pair's_order": {"agree": 2, "disagree": 0, "too_close_to_tell": 1}, "mean_difference": 0.0167, "mean_absolute_difference_as_percent_of_the_mean_size": 10.9, "mean_absolute_difference_in_changes_between_atoms_as_percent_of_their_mean_size": 11.1}}, "median minutes for one hole on 32 CPUs, with each functional starting from the last one's orbitals": {"PBEsol": 14.5, "r²SCAN": 10.2, "LAK": 11.6}, "run_times": ["single points of the ground state in VASP, in PBEsol, then r²SCAN, then LAK, 2 runs (289 atoms): 1,468 to 1,805 s each on 32 vCPUs (AMD EPYC, Intel Xeon).", "single points with a core hole in VASP, in PBEsol, then r²SCAN, then LAK, 14 runs (289 atoms): 1,462 to 7,607 s each on 32 vCPUs (AMD EPYC, Intel Xeon)."]}